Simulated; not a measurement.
{"formula": "SrMo2O5(SeO3)2", "space_group": "P-1", "property": "large polarons", "method": {"name": "r²SCAN+rVV10, by Fröhlich's model and Feynman's solution of it, from the band masses, the Born charges and the vibrations at Γ, with the response to a field in r²SCAN", "program": "dft", "known_error": "In our tests on six simple semiconductors and halides, the electrons' coupling lay within 20% of the value that follows from measurements in five (listed by Devreese, arXiv:cond-mat/0004497) and was half of it in CuCl (whose measured phonon we took from memory), and holes, edges of d or f bands and compounds of Pb, Bi or Po weren't tested."}, "notes": ["Spin–orbit coupling is left out. Where an edge is made of the levels of Se, other than s levels, it can change that carrier's mass severalfold, and the other values change with the mass.", "Masses are in electron masses, at the polar phonons' energy from each band edge, and α is the Fröhlich coupling. The model leaves out short-range forces, which can trap a carrier whatever its α.", "Here k is in the reciprocal vectors of the cell that is given.", "The remaining notes are on the crystal's structure and ground state.", "The gap in r²SCAN+rVV10 is typically 20 to 30% too narrow, by our tests."], "values": {"electron_frohlich_coupling": 6.81, "electron_polaron_binding_meV": null, "electron_polaron_mass_m_e": null, "hole_frohlich_coupling": 4.17, "hole_polaron_binding_meV": 273, "hole_polaron_mass_m_e": 10, "mean_longitudinal_polar_phonon_meV": 61}, "structure": {"cell": {"a": 7.782, "b": 8.14, "c": 8.801, "alpha": 83.16, "beta": 65.33, "gamma": 66.4}, "sites": [["Sr", "2i", 0.0748, 0.2241, 0.4748], ["Mo", "2i", 0.2232, 0.9664, 0.0503], ["Mo", "2i", 0.2301, 0.3736, 0.8031], ["Se", "2i", 0.256, 0.5508, 0.1455], ["Se", "2i", 0.2687, 0.7699, 0.6843], ["O", "2i", 0.0984, 0.5217, 0.0647], ["O", "2i", 0.1063, 0.9027, 0.8713], ["O", "2i", 0.1199, 0.7809, 0.1948], ["O", "2i", 0.14, 0.6293, 0.7153], ["O", "2i", 0.1703, 0.4846, 0.3384], ["O", "2i", 0.1864, 0.8967, 0.5476], ["O", "2i", 0.2335, 0.1691, 0.9248], ["O", "2i", 0.2598, 0.0296, 0.2091], ["O", "2i", 0.2769, 0.2803, 0.6176], ["O", "2i", 0.4506, 0.802, 0.9293], ["O", "2i", 0.4537, 0.3881, 0.7779]], "relaxed_in": "r²SCAN+rVV10", "starting_structure": "a measured one from the Crystallography Open Database"}, "ground_state": {"method": "r²SCAN+rVV10", "program": "dft", "energy_above_hull_meV_per_atom": 0, "magnetic_order": "none"}, "notes_on_the_results": {"notes": ["ε∞ is 3.84 and ε₀ is 11.0, and 1/ε∞ − 1/ε₀, as a mean over directions, is 0.160. The longitudinal polar modes that screen most lie between 26 and 120 meV. One mean stands for them only roughly.", "Electrons, at the zone-boundary point k = (0, 0.5, −0.5): the conductivity mass is 6.9, and α uses ⟨√m⟩² = 7.4. Summed over the polar modes, α is 6.81, and with a mean phonon of 59 meV the length √(ħ/2mω) is 2.9 Å. The polaron is bound by 466 meV, and its mass is 130. With the band's anisotropy, the coupling adds to the polaron's mass, to first order, as α = 8.87 would in a round band. By direction and band, the masses run from about 2.5 to 18 or more, so one mass stands for them only roughly. The polaron's binding and mass count as no value, since so strongly coupled a carrier may well trap itself and hop, which a large polaron's model doesn't describe. Many carriers would lie further from the edge than the band was followed, so the conductivity mass and the polaron's mass are rough.", "Holes, at a point near k = (0.23, −0.14, 0.13): the conductivity mass is 3.4, and α uses ⟨√m⟩² = 2.8. Summed over the polar modes, α is 4.17, and with a mean phonon of 62 meV the length √(ħ/2mω) is 4.7 Å. The polaron is bound by 273 meV, and its mass is 10. By direction and band, the masses run from about 1.7 to 7.3 or more, so one mass stands for them only roughly. So heavy a carrier, with so short a length, may really be a small polaron, which this model doesn't describe. The band is no ellipsoid, and by a rough estimate its warping could change the polaron's mass by a tenth to a fifth.", "Each band within 0.12 eV of an edge is calculated out to 0.4 Å⁻¹ from it, and interpolated smoothly between the calculated directions. The conductivity mass is from the carriers' mean squared speed in those bands, by Boltzmann's weights. Their kT is set to two fifths of the phonons' energy, so that a parabolic band's current would be carried at that energy.", "For the coupling and the range of masses, a band is taken as a parabola in each direction, which understates α and the polaron's mass where it flattens further out. Where it doesn't reach the phonons' energy, the parabola is fitted where it comes nearest to that, and is rough. In the coupling, a split-off band counts by its Boltzmann factor at 300 K, or is left out if it's over 0.04 eV away and flat in some direction. A polaron's mass is the conductivity mass times the factor that Feynman's whole solution gives for the ellipsoid that best fits its band."]}, "run_times": {"this_property": ["r²SCAN+rVV10 finite-difference Γ-point phonons with their ground state (32 atoms, 36 k-points): 35 s on one H100 GPU.", "r²SCAN DFPT permittivity and Born charges with their ground state (32 atoms, 36 k-points, further k-points of its own for the field's response): 75 s on 16 vCPUs (Intel Xeon).", "r²SCAN+rVV10 single point with band energies, 3 runs (32 atoms, 3×3×3 k-mesh): from 7 s (bands at 1 k-point) to 57 s (bands at 189 k-points) on 16 vCPUs (AMD EPYC), summing to 1.9 min.", "Together these used 51 vCPU-minutes and 35 s of an H100."]}}